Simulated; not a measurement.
{"material": "amorphous Ni₅₀Y₅₀", "nominal_atomic_percent": {"Ni": 50.0, "Y": 50.0}, "how_its_cells_were_made": "The learned potential PET-MAD-S 1.6 cooled 6 melts of about 100 atoms (starting temperature 1600 to 1900 K) at 13 to 15 K/ps, with its pressure corrected to DFT's, to 45% of their starting temperature, and then to 300 K in a few ps. VASP, in r²SCAN at one k-point, without spin, then relaxed each glass's atoms and volume at 0 K. So fast a quench leaves more disorder than a real glass has, and the composition may really crystallise or unmix.", "cell": "Number 2 of 6. One cell's values scatter about the glass's.", "atoms_in_the_cell": {"Ni": 50, "Y": 50}, "structure": {"method": "A learned potential's quench, relaxed in r²SCAN by VASP.", "cubic_cell_side_angstrom": 12.663, "positions_angstrom": {"Ni": [[8.24, 9.02, 11.7], [3.75, 2.37, 1.58], [3.53, 7.23, 0.61], [5.93, 5.18, 10.81], [5.83, 11.54, 2.19], [0.41, 10.34, 5.13], [6.85, 4.05, 3.38], [9.61, 1.45, 7.34], [10.74, 0.33, 3.12], [10.43, 8.94, 10.32], [1.82, 8.64, 9.17], [0.45, 10.6, 0.94], [6.39, 1.88, 4.61], [5.21, 11.5, 8.44], [5.39, 2.92, 6.68], [7.65, 6.62, 12.58], [7.24, 1.67, 11.73], [8.69, 2.38, 3.22], [1.67, 4.7, 4.04], [11.56, 0.23, 11.36], [9.56, 11.73, 7.59], [6.24, 0.33, 9.9], [10.28, 1.9, 4.92], [5.34, 7.93, 2.08], [11.88, 0.02, 1.05], [10.71, 11.25, 9.62], [11.6, 5.09, 0.87], [10.79, 5.29, 11.0], [4.73, 7.91, 6.07], [4.04, 11.04, 6.38], [9.48, 7.76, 3.77], [4.34, 0.11, 0.77], [3.18, 6.07, 5.71], [0.52, 5.29, 11.65], [3.0, 8.9, 11.25], [3.05, 4.01, 6.91], [11.59, 8.49, 5.2], [1.09, 9.23, 2.98], [1.96, 3.22, 11.4], [2.75, 10.46, 4.31], [1.87, 12.23, 5.67], [10.82, 4.32, 4.95], [7.12, 7.78, 7.23], [7.88, 5.37, 7.55], [2.35, 6.33, 8.11], [2.03, 2.4, 3.07], [4.15, 3.81, 9.09], [1.95, 0.99, 10.12], [11.56, 2.8, 6.7], [6.14, 9.91, 6.86]], "Y": [[11.35, 12.32, 5.71], [0.46, 10.53, 10.88], [11.91, 2.95, 2.85], [1.34, 3.72, 8.97], [7.87, 10.16, 9.15], [8.19, 3.4, 5.8], [3.39, 10.15, 1.36], [6.81, 3.07, 9.0], [5.21, 5.75, 7.7], [7.79, 8.84, 1.89], [1.69, 0.84, 0.2], [9.54, 1.35, 0.86], [10.22, 10.79, 12.38], [0.95, 12.3, 3.15], [10.34, 7.35, 12.65], [6.99, 0.16, 6.87], [11.93, 2.92, 11.75], [5.67, 8.16, 11.81], [9.85, 6.55, 6.19], [8.13, 12.38, 3.61], [5.38, 9.8, 4.26], [11.5, 9.49, 7.71], [4.25, 3.82, 4.32], [12.19, 6.57, 3.32], [3.17, 5.98, 10.78], [8.39, 6.81, 9.73], [9.09, 0.73, 10.02], [12.2, 0.83, 8.73], [6.64, 6.62, 4.55], [5.55, 5.27, 1.14], [1.28, 2.22, 5.67], [1.94, 4.54, 1.23], [4.54, 2.42, 11.46], [12.46, 6.93, 9.61], [3.82, 11.63, 10.8], [1.91, 11.21, 7.99], [4.4, 8.88, 8.65], [4.2, 0.32, 4.06], [10.26, 3.98, 8.64], [6.33, 1.87, 1.73], [0.96, 7.89, 0.31], [3.09, 7.25, 3.33], [9.14, 5.21, 2.58], [8.66, 9.6, 5.76], [11.13, 10.0, 2.9], [8.41, 4.18, 11.98], [3.78, 1.21, 7.9], [0.37, 5.38, 6.3], [6.78, 11.65, 12.34], [1.89, 8.42, 6.16]]}}, "density": {"method": "The volume that VASP's r²SCAN gave after the learned potential's quench.", "known_error": "Against 31 measured amorphous metals it was 3% high on average, and its root-mean-square error in a change was 9%.", "g_per_cm3": 6.04}, "resistivity": {"method": "Calculated by the Kubo–Greenwood formula, in r²SCAN without spin, by our plane-wave PAW DFT code, at 500 eV on a shifted 3×3×3 mesh. The formula's delta function is broadened to a half-width of 0.1 eV at 1/e of its height. The conductivity is averaged over the axes. The structure is VASP's relaxed one, with no thermal motion, so the temperature enters only by the Fermi function. Spin–orbit coupling, localisation beyond the cell, and a real sample's impurities, voids and surfaces are left out.", "known_error": "It narrowly missed our bar on 93 measured amorphous metals with under 40% of Mn, Fe and Co. It was about 10% low on average, and the root-mean-square error of the logarithm was 26% (32% among films), against 53% for one constant. By a split made afterwards, the 71 that are based on transition metals give 21% against 28%, with 83% of clearly different pairs in the right order, where our bar is 85%. All ten that measure over 300 µΩ cm came out at 0.4 to 0.7 of that. Only one of the 93 held nitrogen, and none was a boride or phosphide of an early transition metal.", "at_300_k_microohm_cm": 188.0, "at_other_broadenings_microohm_cm": {"0.05 eV": 195.0, "0.2 eV": 187.0, "0.4 eV": 188.0}, "notes_on_the_results": {"cautions": ["Among the checked alloys that were calculated at 100 to 200 µΩ cm, one constant did as well as this method (22%), so a small difference from another such alloy may not be real."]}}, "density_of_states": {"method": "Our sums over the same levels, in r²SCAN without spin, by our plane-wave PAW DFT code, each broadened by exp(−x²/s²) with s = 0.15 eV, and counting both spins.", "known_error": "It wasn't checked against measurements. A measured Sommerfeld coefficient is larger than the bare one, by the electrons' coupling to vibrations and spins.", "at_the_fermi_level_per_ev_and_atom": 0.73}, "run_times": ["r²SCAN ground state and Kubo–Greenwood sums in our DFT code (100 atoms): 412 s on 16 vCPUs (AMD EPYC)."]}